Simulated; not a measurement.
{"formula": "BaPt2Ga5", "space_group": "Immm", "property": "Bader charges", "method": {"name": "r²SCAN, with Bader's analysis of the density", "program": "our DFT code", "known_error": "In our tests on over 100 crystals, our DFT code's and VASP's mean charges of an element differed by 0.01 e in the median, and by about 0.3 e at most, in perchlorates, where our DFT code's match a calculation with all the electrons."}, "notes": ["Sites are numbered by element in the order of the structure's list, and are given only where an element's atoms differ by 0.05 e or more.", "A Bader charge is not an oxidation state: in a salt it's usually smaller, and in an alloy it also counts how the atoms share the space.", "Our own script averages the atoms' charges, and gives any maximum of the density on a bond between two like atoms of a non-metal or metalloid to those atoms.", "Electrons between the atoms, as in an electride, count as an atom's unless the density has a maximum there.", "The values leave out spin–orbit coupling."], "values": {"mean_charges_e": {"Ba": 1.27, "Pt": -1.43, "Ga": 0.32}, "charges_of_unlike_sites_e": {"Ga1": 0.4, "Ga2": 0.3}, "mean_basin_volumes_Å3": {"Ba": 25.6, "Pt": 24.6, "Ga": 16.9}}, "structure": {"cell": {"a": 4.239, "b": 7.229, "c": 10.403}, "sites": [["Ba", "2a", 0, 0, 0], ["Pt", "4j", 0.5, 0, 0.2706], ["Ga", "2d", 0.5, 0, 0.5], ["Ga", "8l", 0, 0.1921, 0.344]], "relaxed_in": "r²SCAN", "starting_structure": "a calculated one from the Alexandria database"}, "ground_state": {"method": "r²SCAN", "program": "our DFT code", "energy_above_hull_meV_per_atom": 3, "magnetic_order": "none"}, "run_times": {"this_property": ["Our DFT code, r²SCAN single point with Bader charges (8 atoms, 576 k-points): 30 s on 4 vCPUs (AMD EPYC)."]}}